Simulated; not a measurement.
{"formula": "Fe3Al2B2", "space_group": "P2/m", "property": "surface energy and work function", "of": {"face": "(0 0 1)", "termination": "Al, with Fe at 1.24 Å beneath it as cut"}, "method": {"name": "r²SCAN on a slab", "program": "dft", "known_error": "In our r²SCAN tests on four faces of Fe and Ni, work functions were 0.25 to 1.0 eV too low, and Fe's mean surface energy matched measurement; other magnets' are untested."}, "notes": ["The slab was started in the crystal's magnetic order, and no other was tried at the face.", "The surface stress is rough: in our test on one face of a metal, it went from 0.8 to 1.9 N/m with the mesh and the thickness.", "The moments are sizes, for each element's outermost atoms, however deep those lie. Each is within a sphere whose radius is about 0.4 of its atom's shortest bond, so a change in that bond at the face changes the value by that alone.", "The cut parts a slightly buckled plane of atoms, and a face that ends in the whole plane can have very different values.", "The cut breaks 49.8 Fe–Al (2.46 to 2.75 Å), 12.4 Al–B (2.34 Å), 6.2 Al–Al (2.67 Å) and 6.2 Fe–Fe (2.68 Å) bonds per nm², for the two new faces together.", "The slab is bare and stoichiometric. A learned potential (PET-OMat) chose its cut and starting positions, from which r²SCAN relaxed it. A reconstruction may have been missed, and no other thickness was tried.", "The remaining notes are on the crystal's structure and ground state.", "r²SCAN puts the magnetic metals Cr, Fe and Co too low in energy beside many of their compounds, so one that has been made can seem unstable, most of all where that element is among its competing phases.", "r²SCAN can give a metal moments that are too large, or that the real one lacks, and can choose the wrong order."], "values": {"surface_energy_J_per_m2": 2.23, "work_function_eV": 4.05, "tensile_surface_stress_averaged_over_directions_N_per_m": 1.0, "outer_atoms_move_out_from_slab_middle_A": {"Al": -0.19}, "moment_within_spheres_of_topmost_atoms_μB": {"Fe": 2.27}, "their_moment_within_spheres_in_the_crystal_μB": {"Fe": 0.99}}, "structure": {"cell": {"a": 5.744, "b": 2.799, "c": 8.689, "beta": 98.51}, "sites": [["Fe", "2m", 0.0362, 0, 0.2216], ["Fe", "2m", 0.2305, 0, 0.548], ["Fe", "2m", 0.4458, 0, 0.8447], ["Al", "2n", 0.234, 0.5, 0.0114], ["Al", "2n", 0.3989, 0.5, 0.341], ["B", "2n", 0.0289, 0.5, 0.4011], ["B", "2n", 0.228, 0.5, 0.7413]], "relaxed_in": "r²SCAN", "starting_structure": "a calculated one from the Open Quantum Materials Database", "slab": {"atoms": 56, "thickness_A": 17.2, "surface_cell": {"a": 5.6, "b": 5.74, "gamma": 90.0}}}, "ground_state": {"method": "r²SCAN", "program": "dft", "energy_above_hull_meV_per_atom": 3, "magnetic_order": "antiferromagnetic"}, "run_times": {"this_property": ["The learned potential PET-OMat, first guess at the structure, which DFT may not use (28 atoms): 9 s on 4 vCPUs (AMD EPYC).", "The learned potential PET-OMat, screening and relaxations of candidate slabs, 4 runs: from 42 s (at most 96 atoms, 1 face) to 2.7 min (at most 163 atoms, 6 faces) on 16 vCPUs (AMD EPYC), summing to 6.2 min.", "r²SCAN relaxation in a fixed cell, 3 runs (spin-polarised, cell with vacuum): from 93 s (56 atoms, 49 k-points, 6 steps) to 4.2 min (84 atoms, 28 k-points, 8 steps) on 16 vCPUs, summing to 9.0 min.", "r²SCAN single point, 6 runs (spin-polarised): from 1.8 min (56 atoms, 100 k-points, cell with vacuum) to 3.9 min (56 atoms, 60 k-points, cell with vacuum) on 16 vCPUs (AMD EPYC), summing to 19 min.", "Together these used 9.1 vCPU-hours.", "These runs were for 3 cuts of its faces together."]}}